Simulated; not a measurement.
{"step": "Mo((CH3)3CN)2(N(CH3)2)* → Mo((CH3)3CN)(N(CH3)2)* + (CH3)3CN*", "face": "hexagonal MoSi₂(10-11)", "about": "Part of a network of reactions for the thermal atomic layer deposition of MoSi2 on itself. The slab was cut from the crystal at rev-vdW-DF2's lattice (a = 4.612, c = 6.600 Å), and is 6.8 Å thick, with its lowest 45% of atoms held and Si outermost. In rev-vdW-DF2 it had the lowest surface energy, by only 0.7%, of 24 endings of 6 low-index faces that aren't polar, each in its smallest cell, at chemical potentials midway between those of the film's equilibria with its two neighbouring solids. In rev-vdW-DF2's tests of this slab with Cl, CO and an adatom, a finer k-mesh than the energies' moved an energy of adsorption by up to 0.02 eV (1.5%), a wider cell (where the site was the same) by 0.02 eV (1.3%), and more held layers by 0.03 eV (2.0%), where the percentages are of those energies' mean size. The solid MoSi2 of a cycle's reactions is the usual form, against which this one's static energy is +0.028 eV an atom in rev-vdW-DF2. The film is taken to be this form of the crystal, though it may grow in another, or be amorphous.", "method": "Plane-wave PAW DFT in our DFT code. rev-vdW-DF2 made the structures and vibrations, from starts that learned potentials proposed, and r²SCAN+rVV10, optB88-vdW and RPBE are single points on those structures. optB88-vdW is close kin to rev-vdW-DF2, so their agreement shows little, and RPBE has no dispersion, so it binds large fragments too weakly. A star marks what is adsorbed. Each fragment is alone in its cell on a clean face, where a film that grows is crowded and rough. Energies are electronic, with no zero-point energy unless they say so. The slab is Mo30Si70, with its lowest 45 atoms held, in a cell of 1.78 nm² by 25 Å, with a dipole correction. Its k-mesh is 2×2 shifted for structures and 2×2 shifted for energies, which are extrapolated from a Gaussian smearing of 0.2 eV. Each energy had a search for lower electronic states. rev-vdW-DF2's also tested for a magnet, and the other methods have spin only where it found one. Wavenumbers are with the slab held still, so by the reduced mass the stretch of a bond to one of its atoms is too low, by up to about half where that atom is much the lighter. Reactants and products are each at their lowest found, and apart, from runs that aren't among those timed here. Atoms count as bonded within 1.22 times the sum of their covalent radii plus 0.1 Å, and hollows of different stacking aren't told apart.", "search": "The learned potential PET-MAD began 18 scans and 40 guesses with the bonds half made, and refined the lowest, which it also tried at 24 other places. Another learned potential climbed from 32 copies of the lowest tops. DFT tried 1 of the lowest paths, and a lower one may exist. Moves between sites and conformers are taken to be faster than the step. One calculator jumped between all these structures, which is the likely cause of any warning on its trajectory's energy.", "known_errors": ["Against 15 barriers of small molecules on Ru, Rh, Ir and NiAl, derived from measurements (three are those of functionals that match molecular beams, one of them RPBE), the mean absolute error was 0.41 eV (46% of the mean size) in rev-vdW-DF2, 0.50 (55%) in r²SCAN+rVV10, 0.35 (39%) in optB88-vdW and 0.16 (18%) in RPBE. On average rev-vdW-DF2 put the 7 from the gas 0.56 eV (77%) too low, the 5 splittings on the surface 0.29 eV (31%) too low and the 3 recombinations 0.28 eV (22%) too high. In rev-vdW-DF2, 29 differences between them of over 0.2 eV (0.87 on average) were 58% off, and 86% had the right sign. So rev-vdW-DF2 missed our pass mark (0.2 eV and 25%, with differences under 50% off and 85% right in sign). RPBE met it. Trends between faces are barely tested. No measured case had a halogen, a precursor or a large ligand, or was on Mo or a silicide.", "In all 26 whole reactions that were checked against tabulated enthalpies (of metal halides, carbonyls and RuO₄), all four methods put the way from the gaseous precursor to the film too far uphill, by a mean 1.6 to 1.9 eV a molecule (47% to 57% of the mean size). Their spread doesn't show this error, and how it's shared among the steps is unknown.", "A random 162 steps were searched again on PET-MAD alone, about three times as hard and from another seed. In rev-vdW-DF2 its top was over 0.1 eV lower (about 14% of a typical barrier) in 24, and that much higher in 11. Only 10 of the lower ones were converged saddles that lead to the products, and those were at most 0.5 eV lower.", "As a test of the program alone, VASP made r²SCAN+rVV10 single points on the same structures for 1099 steps of smaller fragments without spin. Its barriers differed from our DFT code's by a mean 0.004 eV (0.6% of their mean size), and by at most 0.03."], "outcome": "The top is a saddle that was converged on DFT's forces, with a negative curvature along its mode. DFT relaxations from its two sides gave the structures before and after it. Those could stop at 0.05 eV/Å, so either may be a shelf and no true minimum.", "top_above_the_reactants_eV": {"rev-vdW-DF2": 0.7, "r²SCAN+rVV10": 0.51, "optB88-vdW": 0.74, "RPBE": 1.0, "range": "0.49 eV, 66% of their mean size (0.23 eV without RPBE)"}, "reaction_energy_eV": {"rev-vdW-DF2": -0.45, "r²SCAN+rVV10": -0.51, "optB88-vdW": -0.41, "RPBE": 0.21, "range": "0.72 eV, 182% of their mean size (0.10 eV without RPBE)", "signs": "differ, but only by RPBE's"}, "rates": {"about": "By transition-state theory, at kT/h over the highest in free energy of the top and the two sides, with no tunnelling, diffusion or count of equivalent paths. Where two fragments meet, a constant is per site, and is to be multiplied by both coverages. The adsorbate's atoms vibrate harmonically on a rigid slab, with imaginary modes and those under 50 cm⁻¹ raised to that, which understates the entropy of what is loosely bound.", "°C": [200, 300, 400], "forward": {"rev-vdW-DF2_zero_point_change_to_the_top_eV": -0.06, "rev-vdW-DF2_prefactor_over_the_top_at_300_°C_per_s": "2.3e+12", "log10_rate_constant_per_s": {"rev-vdW-DF2": [5.5, 6.7, 7.6], "r²SCAN+rVV10": [7.4, 8.3, 9.0], "optB88-vdW": [5.0, 6.3, 7.3], "RPBE": [2.2, 4.0, 5.3], "range": [5.2, 4.3, 3.7], "range_without_RPBE": [2.4, 2.0, 1.7]}}, "backward": {"rev-vdW-DF2_zero_point_change_to_the_top_eV": 0.0, "rev-vdW-DF2_prefactor_over_the_top_at_300_°C_per_s": "8.0e+12", "log10_rate_constant_per_s": {"rev-vdW-DF2": [0.6, 2.8, 4.3], "r²SCAN+rVV10": [1.9, 3.9, 5.2], "optB88-vdW": [0.6, 2.8, 4.3], "RPBE": [4.4, 5.9, 7.0], "range": [3.8, 3.1, 2.7], "range_without_RPBE": [1.3, 1.1, 0.9]}}}, "in_rev-vdW-DF2": {"apart": {"Mo((CH3)3CN)2(N(CH3)2)*": "Mo to 1 Mo and 4 Si; N to 1 Si (×2)", "Mo((CH3)3CN)(N(CH3)2)*": "Mo to 2 Mo and 3 Si; N to 1 Mo and 1 Si; N to 1 Si", "(CH3)3CN*": "N to 1 Mo and 2 Si"}, "along_the_path": {"before": {"eV_against_the_top_on_the_structures_mesh": -0.22, "parting_Mo1–N15_Å": 2.21, "bonded": "Mo to 1 Mo and 4 Si; N to 2 Si; N to 1 Si (×2)"}, "top": {"eV_against_the_top_on_the_structures_mesh": 0.0, "parting_Mo1–N15_Å": 2.67, "bonded": "Mo to 1 Mo and 4 Si; N to 2 Si; N to 1 Si (×2)"}, "after": {"eV_against_the_top_on_the_structures_mesh": -0.54, "parting_Mo1–N15_Å": 3.52, "bonded": "Mo to 1 Mo and 4 Si; N to 2 Si; N to 1 Si (×2)"}}, "at_the_top": {"bonds_to_the_slab_Å": {"Mo1–Si(s)": [2.45, 2.57, 2.65, 2.69], "Mo1–Mo(s)": [3.02], "N15–Si(s)": [1.78, 1.89], "N29–Si(s)": [1.75], "N34–Si(s)": [1.92]}, "own_bonds_Å": {"C2–C6": 1.53, "C6–C7": 1.53, "C6–C11": 1.54, "C6–N15": 1.5, "C16–C20": 1.53, "C20–C21": 1.54, "C20–C25": 1.54, "Mo1–N29": 2.0, "C20–N29": 1.49, "Mo1–N34": 2.19, "C30–N34": 1.47, "N34–C35": 1.48}, "bader_charge_e": -2.32, "bader_charges_e": {"Mo1": 0.88, "C2": 0.01, "C6": 0.35, "C7": 0.01, "C11": 0.0, "N15": -1.72, "C16": 0.01, "C20": 0.35, "C21": 0.02, "C25": 0.02, "N29": -1.53, "C30": 0.27, "N34": -1.32, "C35": 0.29}, "work_function_eV": {"clean": 5.08, "with_it": 3.85}, "d_band_centre_of_the_bonded_atoms_when_clean_eV": -0.27, "moment_of_the_cell_μB": 0.93, "largest_move_of_a_slab_atom_Å": 0.37, "wavenumbers_cm-1": "116i 61 68 73 90 99 102 120 135 145 155 179 186 200 202 209 223 244 245 260 267 276 291 295 299 306 307 313 354 357 383 388 404 450 459 486 496 508 562 590 777 780 880 894 895 897 899 926 928 941 950 1004 1005 1006 1011 1012 1060 1098 1116 1150 1155 1192 1196 1203 1207 1210 1330 1340 1341 1344 1369 1370 1378 1400 1406 1414 1418 1418 1423 1424 1427 1430 1432 1437 1443 1445 1446 1448 1457 1461 2878 2908 2927 2930 2934 2936 2938 2940 2944 2968 2985 2997 2997 2999 3001 3002 3003 3006 3009 3011 3012 3018 3022 3024", "structure_Å": "Mo1 0.00 0.00 1.01; C2 4.09 -1.19 2.74; H3 4.95 -1.10 2.06; H4 3.55 -2.11 2.49; H5 4.46 -1.28 3.77; C6 3.18 0.04 2.61; C7 1.99 -0.04 3.57; H8 1.32 -0.86 3.30; H9 2.33 -0.21 4.61; H10 1.43 0.91 3.55; C11 3.99 1.30 2.97; H12 4.91 1.37 2.38; H13 3.39 2.21 2.80; H14 4.27 1.27 4.04; N15 2.66 0.18 1.21; C16 -2.79 3.00 2.67; H17 -3.09 3.44 3.63; H18 -3.60 2.34 2.32; H19 -2.68 3.83 1.94; C20 -1.47 2.24 2.83; C21 -0.38 3.21 3.29; H22 -0.61 3.59 4.30; H23 -0.31 4.07 2.61; H24 0.61 2.72 3.32; C25 -1.67 1.12 3.86; H26 -0.75 0.53 4.01; H27 -2.48 0.45 3.54; H28 -1.95 1.55 4.84; N29 -1.06 1.61 1.54; C30 -1.39 -2.19 2.28; H31 -1.76 -3.23 2.33; H32 -1.23 -1.83 3.31; H33 -2.17 -1.58 1.79; N34 -0.12 -2.12 1.52; C35 0.84 -3.05 2.15; H36 0.98 -2.80 3.22; H37 0.45 -4.08 2.08; H38 1.80 -3.02 1.63; Mo(s) -1.51 -0.26 -1.59; Si(s) 0.73 1.04 -1.09; Si(s) -0.05 -2.25 -0.39; Si(s) -1.78 1.71 -0.05; Si(s) 2.14 -0.86 -0.13; Si(s) 3.52 1.33 -0.02"}}, "notes": ["Whatever has over nine atoms other than H is in a wider cell than the rest. Each energy is taken against its own cell's clean slab."], "run_times": ["a search for a fragment's poses with the learned potential PET-MAD (138 atoms): 1,410 s on 16 vCPUs (AMD EPYC).", "a search for a step's saddles with the learned potential PET-MAD (138 atoms): 2,082 s on 16 vCPUs (Intel Xeon).", "rev-vdW-DF2 search for a saddle and its ends in our DFT code, with the learned potential PET-MAD choosing the steps (138 atoms): 1,338 s on 16 vCPUs (AMD EPYC).", "rev-vdW-DF2 relaxation of a slab in our DFT code (100 atoms): 159 s on 16 vCPUs (Intel Xeon).", "rev-vdW-DF2 single point on a slab in our DFT code, with a search for lower electronic states, 3 runs (100 to 138 atoms): 22 to 253 s each on 16 vCPUs (AMD EPYC).", "r²SCAN+rVV10 single point on a slab in our DFT code, with a search for lower electronic states, 2 runs (100 to 138 atoms): 117 to 327 s each on 16 vCPUs (AMD EPYC).", "optB88-vdW single point on a slab in our DFT code, with a search for lower electronic states, 2 runs (100 to 138 atoms): 34 to 141 s each on 16 vCPUs (AMD EPYC).", "RPBE single point on a slab in our DFT code, with a search for lower electronic states, 2 runs (100 to 138 atoms): 27 to 148 s each on 16 vCPUs (AMD EPYC, Intel Xeon).", "searches for saddles and their ends with a learned potential, and not DFT (138 atoms): 46 s on one shared H100.", "rev-vdW-DF2 force constants of an adsorbate by finite differences in our DFT code, 7 runs (138 atoms): 1,091 to 2,203 s each on 16 vCPUs (AMD EPYC, Intel Xeon)."]}